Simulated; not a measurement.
{"series": "Interstitial Cu at the dislocations of Ge", "what_changes": "the dislocation", "about": "These values are gathered from the members' own records, and the series may have further members that aren't given here. A pair of members is compared in the methods that have both. The methods disagree on it if two put it in opposite orders, each by more than any stated margin, and it's otherwise too close to tell if one is within that margin. Signs are counted likewise. A percentage is null where the mean size is within the margin. Agreement between methods doesn't show that they're right.", "quantities": [{"quantity": "the binding energy at the best place found, with the Fermi level at mid-gap unless a note says otherwise, in eV (positive for attraction)", "methods_and_checks": ["Plane-wave PAW DFT, on periodic arrays of dislocations 1 to 4 nm apart. r²SCAN relaxed the structures, and the other methods are single points. This kind of calculation missed its small check against measurements. In Si, r²SCAN binds neutral O 44% and neutral B 90% more strongly than measured, and neutral Au 53% more weakly, though measurements average over sites. A weaker check of sites, mostly against images of nitride alloys, passed with 9 of 10: in eight cases in GaN, AlN and diamond (four from one experiment) r²SCAN puts the solute on the observed side of the core, as its size alone would, and in GaN it picks the dislocation that gathers more Al, but not the one that gathers more Mg. Binding energies in other hosts, and the charge levels, are unchecked."], "members": [{"member": "30° Shockley partial", "note": "Its charge is −1 at the core and +1 in the perfect crystal. Its record lists doubts.", "r²SCAN": 0.57, "HSE06": 0.54, "dielectric-dependent r²SCAN hybrid": 0.55}, {"member": "90° Shockley partial (double period)", "note": "Its charge is −1 at the core and +1 in the perfect crystal. Its record lists doubts.", "r²SCAN": 0.49, "HSE06": 0.51, "dielectric-dependent r²SCAN hybrid": 0.47}, {"member": "90° Shockley partial (single period)", "note": "Its charge is −1 at the core and +1 in the perfect crystal. Its record lists doubts.", "r²SCAN": 0.81, "HSE06": 0.66, "dielectric-dependent r²SCAN hybrid": 0.78}, {"member": "Lomer edge dislocation", "note": "Its charge is +1 at the core and +1 in the perfect crystal. Its Fermi level is 12% of the way up the gap. In r²SCAN the clean cell would itself take up charge at that Fermi level, so the neutral line isn't the true reference there. Its record lists other doubts.", "r²SCAN": 0.42, "HSE06": 0.37, "dielectric-dependent r²SCAN hybrid": 0.41}, {"member": "perfect screw dislocation (glide set)", "note": "Its charge is +1 at the core and +1 in the perfect crystal. Its Fermi level is 48% of the way up the gap. In r²SCAN the clean cell would itself take up charge at that Fermi level, so the neutral line isn't the true reference there. Its record lists other doubts.", "r²SCAN": 0.6, "HSE06": 0.6, "dielectric-dependent r²SCAN hybrid": 0.58}], "agreement": {"margin": 0.03, "all methods": {"on_each_member's_sign": {"agree": 5, "disagree": 0}, "on_each_pair's_order": {"agree": 8, "disagree": 0, "too_close_to_tell": 2}}, "HSE06 against r²SCAN": {"on_each_member's_sign": {"agree": 5, "disagree": 0}, "on_each_pair's_order": {"agree": 8, "disagree": 0, "too_close_to_tell": 2}, "mean_difference": -0.042, "mean_absolute_difference_as_percent_of_the_mean_size": 8.7, "mean_absolute_difference_in_changes_between_members_as_percent_of_their_mean_size": 43.8}, "dielectric-dependent r²SCAN hybrid against r²SCAN": {"on_each_member's_sign": {"agree": 5, "disagree": 0}, "on_each_pair's_order": {"agree": 9, "disagree": 0, "too_close_to_tell": 1}, "mean_difference": -0.02, "mean_absolute_difference_as_percent_of_the_mean_size": 3.5, "mean_absolute_difference_in_changes_between_members_as_percent_of_their_mean_size": 4.5}}}]}